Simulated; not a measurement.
{"formula": "RbPd2Se3", "space_group": "R-3m", "property": "effective masses", "method": {"name": "r²SCAN+rVV10 without spin–orbit coupling or phonons, as the bare bands' conductivity masses, averaged over each edge's carriers at 300 K", "program": "The DFT code and BoltzTraP2 26.3.1", "known_error": "In our tests against HSE06 with spin–orbit coupling, r²SCAN's mean masses were 8% off for the electrons of 12 semiconductors and 13% off for the holes of nine, which were mostly too light."}, "notes": ["A carrier's mass is the harmonic mean over directions.", "The distance to the next band is the least at one k-point, among the states within 0.1 eV of the edge.", "Coordinates of k are in the reciprocal axes of the conventional cell."], "caution": "The crystal's structure or ground state is in some doubt; see the notes after the results.", "values": {"electron_mass_mₑ": 0.35, "electron_masses_by_direction_mₑ": {"in the ab plane": 0.28, "along c": 0.62}, "electron_density_of_states_mass_mₑ": 0.75, "effective_density_of_conduction_states_at_300_K_per_cm3": 1.6e+19, "conduction_bottom_at": "zone-boundary point k = (0, 0.5, 1)", "distance_to_the_next_conduction_band_eV": 0.39, "hole_mass_mₑ": 1.8, "hole_masses_by_direction_mₑ": {"in the ab plane": 1.3, "along c": 7.0}, "hole_density_of_states_mass_mₑ": 6.5, "effective_density_of_valence_states_at_300_K_per_cm3": 4.1e+20, "valence_top_at": "zone-boundary point k = (0.5, 0, 0.5)", "distance_to_the_next_valence_band_eV": 0.0}, "structure": {"cell": {"a": 7.301, "c": 20.203}, "sites": [["Rb", "6c", 0, 0, 0.2001], ["Pd", "3a", 0, 0, 0], ["Pd", "9e", 0.5, 0, 0], ["Se", "18h", 0.1628, 0.8372, 0.6024]], "relaxed_in": "r²SCAN+rVV10", "starting_structure": "a calculated one from the Open Quantum Materials Database"}, "ground_state": {"method": "r²SCAN+rVV10", "program": "dft", "energy_above_hull_meV_per_atom": 0, "magnetic_order": "none"}, "notes_on_the_results": {"notes": ["The remaining notes are on the crystal's structure and ground state.", "At its size, the gap in r²SCAN+rVV10 is typically 20 to 40% too narrow, by our tests, and can be under half the real one."]}, "run_times": {"this_property": ["r²SCAN+rVV10 single point with band energies (12 atoms, 50 k-points, bands at 28 k-points): 18 s on 4 vCPUs (Intel Xeon).", "r²SCAN+rVV10 single point with band energies, 5 runs (12 atoms, 50 k-points): from 10 s (bands at 258 k-points) to 33 s (bands at 320 k-points) on 16 vCPUs, summing to 2.2 min.", "BoltzTraP2, band interpolation and Boltzmann transport (12 atoms, 6 bands, 687 irreducible k-points): 14 s on 4 vCPUs (Intel Xeon).", "Together these used 38 vCPU-minutes."]}}